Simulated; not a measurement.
{"property": "binding energies and charge levels of a defect pair", "host": "wurtzite ZnO", "formula": "ZnO", "space_group": "P6_3mc", "defect": "Al on a site of Zn next to Al on a site of Zn", "symbol": "Al_Zn–Al_Zn", "method": "The defects' values and the gaps are calculated by DFT, and not measured. The main ones are the hybrid HSE06's, with PBE0's and r²SCAN's beside them where those were obtained. The program is the DFT code, a plane-wave PAW code, at 420 eV, with one mean-value k-point in each supercell. In every functional the cell is held at r²SCAN's lattice, and the host's sites and the distances between them are r²SCAN's. At each charge r²SCAN relaxed many starts in the small cell (sites, bonds made or broken, spins and random moves), and the best of those in the main cell. HSE06 then relaxed the best few at the charges that might be stable, with further starts where a carrier might settle on one atom. PBE0, whose gap is wider, relaxed HSE06's lowest states again. Charged cells have Kumagai and Oba's correction (Phys. Rev. B 89, 195205), by our own code, with the static permittivity. Band edges are the perfect crystal's in the same functional, a hybrid's from a coarse mesh plus r²SCAN's change to a fine one, and they aren't shifted to the measured gap. As a check of the size, r²SCAN's lowest structures were relaxed again in the large cell. There is no spin–orbit coupling, dispersion term or vibrational energy. Each run's spin is collinear and fixed. Open shells with no net spin were tried only on dangling bonds in a covalent crystal, or where some moments had turned over by themselves. Holes on separate anions were mostly tried only with parallel spins, so their net spin is undecided.", "known_error": "Against 60 measured levels of pairs, most of them in Si and none a deep one in an oxide, this method's HSE06 missed by 0.09 eV on average and by at most 0.42, so close levels or spins may be in the wrong order, and 14 of the 60 came out metastable or at or beyond a band's edge. Against 18 measured binding energies HSE06 missed by 0.21 eV on average and by at most 0.74, nearly always binding too strongly. Other functionals' values weren't checked against measurements. Levels in wide-gap oxides and nitrides are probably less sure, since they move with the share of exact exchange. The large cell moved about 95% of r²SCAN's levels and bindings by 0.09 eV or less, though it tends to move a layered host's further. Searching 61 defects again, with three times the random moves, found a lower state in HSE06 for 5 of them, by 0.2 to 0.5 eV, and at 7 of 183 stable charges.", "definitions": "The two parts are nearest neighbours of their kinds of site, and an interstitial lies beside its partner or on an atom beside it. A binding energy is the separate parts' energy less the pair's, so it's positive where they attract. At a fixed charge the parts share it in the cheapest way that their counted states allow, which may leave a hole (h⁺) or an electron (e⁻) to the crystal. At a given Fermi level each has its own stable charge, and electrons come and go at that level. A neutral defect is the lowest of its neutral state and its charged ones with their carriers given to the crystal, at the band's edge or self-trapped. Each charge has the lowest sites, shape and spin that were found for it, so a level may join states on unlike sites. Levels are thermodynamic. Stable charges, structures and unlabelled values are HSE06's. A level at or just beyond an edge is of a localised state, and may lie inside the real gap, above all where HSE06's is too narrow. Another functional's values are for the same charges, from its own valence band, and may lie outside its own gap. They're left out where no such state was obtained in it, or its lowest isn't counted. A state isn't counted if a carrier has over 30% of its weight spread on the far half of the atoms, so shallow, hydrogen-like levels are missing, and such a donor or acceptor shows as charged across the gap. Nor is one in which the host breaks down at an extreme charge, by joining its anions with more holes than the parts bring or by further atoms leaving their sites, though most that have a milder charge's shape do count, as do most pairs with v_O at +2. Such states weren't searched in full. A state's energy is its cell's less the perfect cell's, with its electrons exchanged at the valence band's top and no reservoir for its atoms. Its nearest atoms are in Å from its middle. An atom's moment is the spin in its share of the cell, which can be a neighbour's dangling bond's. A small v is a vacancy.", "notes_with_values_in_HSE06_unless_they_name_another_method": [], "band_gap_eV": {"HSE06": 2.53, "PBE0": 3.21, "r2SCAN": 1.24}, "binding_energies": {"at_fixed_charge": [{"reaction": "Al_Zn(+1) + Al_Zn(+1) → Al_Zn–Al_Zn(+2)", "binding_eV": {"HSE06": -0.6, "PBE0": -0.6, "r2SCAN": -0.58, "r2SCAN_in_the_large_cell": -0.57}}], "by_fermi_level_in_HSE06": [{"fermi_level": "the valence band's top", "reaction": "Al_Zn(+1) + Al_Zn(+1) → Al_Zn–Al_Zn(+2)", "binding_eV": {"HSE06": -0.6}}, {"fermi_level": "mid-gap", "reaction": "Al_Zn(+1) + Al_Zn(+1) → Al_Zn–Al_Zn(+2)", "binding_eV": {"HSE06": -0.6}}, {"fermi_level": "the conduction band's bottom", "reaction": "Al_Zn(+1) + Al_Zn(+1) → Al_Zn–Al_Zn(+2)", "binding_eV": {"HSE06": -0.6}}], "between_neutral_defects_in_HSE06": {"binding_eV": {"HSE06": -0.6}, "with_their_carriers_in_the_crystal": ["Al_Zn–Al_Zn(+2)", "Al_Zn(+1)"]}, "further_apart_in_r2SCAN": {"charge": 2, "about": "Some pairings beyond nearest neighbours, on the nearest pair's kinds of site, each relaxed once at its spin, with no search. A negative energy means that it's bound more strongly.", "pairings": [{"sites_apart_Å": 4.56, "energy_above_the_nearest_pair_eV": {"r2SCAN": -0.26}}, {"sites_apart_Å": 4.56, "energy_above_the_nearest_pair_eV": {"r2SCAN": -0.25}}, {"sites_apart_Å": 4.56, "energy_above_the_nearest_pair_eV": {"r2SCAN": -0.24}}]}}, "stable_charges_in_HSE06": [2], "charge_transition_levels": [], "parts_alone": {"Al_Zn": {"stable_charges_in_HSE06": [1], "charge_transition_levels": []}}, "states": [{"method": "HSE06", "charge": 2, "stable_for_fermi_levels_eV": [0.0, 2.53], "net_spin_μB": 0, "structure": "One Al lies on a 4-fold site of Zn, with 4 O at 1.78 to 1.83 Å. One Al lies on a 4-fold site of Zn, with 4 O at 1.78 to 1.84 Å. Those two atoms are 3.15 Å apart.", "energy_eV": {"HSE06": 5551.075}, "of_which_Kumagai_Oba_correction_eV": 0.622, "nearest_atoms": ["Al 0.00 -0.92 1.28", "Al 0.00 0.92 -1.28", "O 1.46 1.78 -1.82", "O -1.46 1.78 -1.82", "O 0.00 -0.76 -1.86", "O 1.47 -1.76 0.73", "O -1.47 -1.76 0.73", "O 0.00 -0.88 3.06", "O 0.00 0.76 0.55"]}], "search": {"charges_tried": [0, 1, 2], "r2SCAN_relaxations_in_the_small_cell": 117, "r2SCAN_relaxations_in_the_main_cell": 3, "HSE06_relaxations": 1}, "host_crystal": {"lattice": "relaxed in r²SCAN", "primitive_cell_Å": ["3.2351 0.0000 0.0000", "-1.6176 2.8017 0.0000", "0.0000 0.0000 5.2112"], "atoms_Å": ["Zn 0.0000 1.8678 5.2096", "Zn 1.6176 0.9339 2.6040", "O 0.0000 1.8678 1.9767", "O 1.6176 0.9339 4.5823"], "static_permittivity_in_r2SCAN_xx_yy_zz": [8.8, 8.8, 9.7], "supercells": {"small": {"atoms": 72, "nearest_image_Å": 10}, "main": {"atoms": 140, "nearest_image_Å": 12.4, "matrix": [[2, 4, -1], [1, -3, -1], [-4, -3, -1]], "k_point": [0.23, -0.23, 0.25]}, "large": {"atoms": 280, "nearest_image_Å": 16}}}, "run_times": ["search of many r²SCAN relaxations, four at a time, in the small cell, 5 runs (72 atoms): 296 to 986 s each on 16 vCPUs (AMD EPYC).", "r²SCAN relaxation, in the main cell, 8 runs: 40 to 94 s each on 8 vCPUs (AMD EPYC, Intel Xeon).", "HSE06 band edges, in the primitive cell (4 atoms): 8 s on 32 vCPUs (AMD EPYC).", "r²SCAN band edges, in the primitive cell, 2 runs (4 atoms): 5 to 10 s each on 32 vCPUs (AMD EPYC).", "HSE06 relaxation, in the main cell, 2 runs: 5 to 6 s each on one H100.", "r²SCAN relaxation, in the large cell: 57 s on 32 vCPUs (AMD EPYC).", "r²SCAN relaxation, in the large cell: 5 s on one H100.", "PBE0 relaxation, in the main cell, 2 runs: 5 to 6 s each on one H100.", "PBE0 band edges, in the primitive cell (4 atoms): 7 s on 32 vCPUs (AMD EPYC)."]}